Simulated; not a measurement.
{"formula": "BeAl2SiN4", "space_group": "I-42m", "property": "point defect", "of": {"defect": "Be vacancy"}, "method": {"name": "r²SCAN supercell at one k-point, searched from several starting structures in PBEsol, corrected for its size, and set against HSE06's band edges", "program": "VASP 6.6.1, with our DFT code for the band edges and the permittivity, and pydefect 0.10.1 for the correction", "known_error": "This sort of defect wasn't checked systematically, but donors' levels deeper than 0.1 eV were 0.4 eV from measured ones on average, and anion vacancies' 0.6 eV, and localised holes were up to 0.8 eV too deep; formation energies were 0.5 eV off for Schottky and Frenkel pairs, nearly all in halides, and a like calculation of neutral oxygen vacancies was 0.8 eV off."}, "notes": ["Charges from +4 to −2 were calculated, in a supercell of 96 atoms whose images lie 9.9 Å apart. There, at one mean-value k-point, away from Γ, VASP relaxed 34 defect structures with PBEsol, and then, with r²SCAN, the best at each charge that the defect held. A relaxation stops, often at its first step in the second functional, once it is predicted to gain under 4 meV more in the first or 8 meV in the second, and that gain is counted. One that runs out of steps may have up to 50 meV left. The size correction (after Kumagai and Oba) uses a static permittivity of 8.1 to 8.8 by axis.", "Aligned by the mean electrostatic potential, HSE06's valence-band top lies 0.69 eV below r²SCAN's, and its conduction-band bottom 0.03 eV below r²SCAN's, whose gap is 4.03 eV with the supercell's settings. Unless it is said below, a deep level stays put while those edges move, so its depth changes by that edge's shift.", "At a charge of 0 or above, the vacancy's holes can bond the anions around it in many ways. So further starting structures brought those anions together, or moved one towards the empty site. The most promising new structures, if any, were also relaxed in r²SCAN, and count where it finds them clearly lower. A still lower one isn't ruled out.", "The remaining notes are on the crystal's structure and ground state.", "The gap in r²SCAN is typically 20 to 30% too narrow, by our tests."], "caution": "Some of these results are doubtful; see the notes after them.", "values": {"host_band_gap_eV": 4.69, "stable_charges": null, "transition_levels": [{"charges": "0/-1", "above_valence_band_eV": null, "below_conduction_band_eV": null}, {"charges": "-1/-2", "above_valence_band_eV": 2.56, "below_conduction_band_eV": 2.12, "kind": "hole localised at the defect"}], "formation_energy_with_fermi_level_at_valence_band_top_eV": {"+4": 3.66, "0": null, "-1": 6.74, "-2": 9.31}, "formation_energy_with_fermi_level_in_mid_gap_eV": 4.4, "growth_for_these_energies": {"favours_the_defect": "most", "chemical_potentials_from_elements_at_0_K_eV": {"Be": -1.92}, "in_equilibrium_with": ["the phases into which the crystal would decompose, in its place", "N₂ gas at 1000 K and 1 bar", "solid BeSiN₂ from the Materials Project", "solid Si₃N₄ from the Materials Project"]}, "opposite_growth": {"chemical_potentials_from_elements_at_0_K_eV": {"Be": -0.25}, "in_equilibrium_with": ["the phases into which the crystal would decompose, in its place", "elemental Si", "solid BeSiN₂ from the Materials Project", "solid Be₃N₂ from the Materials Project"], "adds_to_formation_energy_eV": 1.67}, "unpaired_electrons": {"-1": 1, "-2": 0}, "capture_of_a_carrier": {"charge_before": -1, "captures": "electron", "zero_phonon_line_eV": 2.13, "relaxation_energy_eV": 0.72, "mean_phonon_energy_meV": 89, "huang_rhys_factor": 8.1, "classical_barrier_to_nonradiative_capture_eV": 0.68, "emission_peak_if_radiative_eV": 1.4, "emission_width_at_300_K_eV": 0.62}}, "structure": {"cell": {"a": 4.22, "c": 8.446}, "sites": [["Be", "2a", 0, 0, 0], ["Al", "4d", 0, 0.5, 0.25], ["Si", "2b", 0, 0, 0.5], ["N", "8i", 0.2435, 0.2435, 0.3831]], "relaxed_in": "r²SCAN", "starting_structure": "a calculated one from the Alexandria database"}, "ground_state": {"method": "r²SCAN", "program": "our DFT code", "energy_above_hull_meV_per_atom": 50, "magnetic_order": "none"}, "notes_on_the_results": {"notes": ["At the level (−1/−2) the hole is localised on a single N (one with 2 Al and 1 Si neighbours). Its energy is taken from the orbital that it empties, in the distorted cell with that orbital filled, since r²SCAN would spread it out, and moves with the valence-band top from r²SCAN to HSE06.", "At a charge of −2, its 4 nearest N (at first 1.82 Å away) move about 0.25 Å outwards. At a charge of +4, one N atom nearby moves 2.0 Å, into the empty site, and then has 3 N at 1.54 to 1.60 Å. At a charge of −1 the defect has the localised hole. 71% of its orbital is on one N, with 7% on another N nearby. The first N's bond to Si, of 1.68 Å, lengthens by 0.07 Å, and its 2 bonds to Al, of 1.80 Å, lengthen by 0.06 Å.", "These energies put the crystal 50 meV per atom above its competing phases of other formulas, so it is taken as level with them, which narrows the chemical potentials' range or fixes them.", "At a charge of −1 the defect can capture an electron from the conduction-band bottom, which frees 2.13 eV. The atoms then move, by 0.9 amu^½ Å in mass-weighted distance, and give 0.72 eV to phonons, so the emission peaks at 1.40 eV. Of that relaxation, 0.21 eV is the correction for the cell's size, mostly for the ions' polarisation beyond it. The motion and its forces are only those within the cell. By the forces that set off that motion, the phonons' mean energy is 89 meV, and so the Huang–Rhys factor is 8.1. That makes the band 0.60 eV wide at half its height in the cold, and 0.62 eV at 300 K. The two states' parabolas cross 0.68 eV up, which is the classical barrier to capture without light. Any error in HSE06's gap passes into these energies. Stiff modes rule the phonons' mean energy, so the Huang–Rhys factor is a lower bound. In our tests in GaN, this method's emission peaks were 0.15 to 0.9 eV too low.", "These further numbers aren't settled. States at a charge of +3, +1 and 0 aren't counted, since this method can't put a further, loosely held hole on the same footing as the trapped first one. If they are counted, then by r²SCAN's own states, at +4, +3, +2, +1, 0, −1 and −2, without the trapped one, (+2/+1) lies 1.80 eV inside the valence band, (+4/+1) lies 0.01 eV above the valence-band top, the metastable (+4/+3) lies 0.81 eV above the valence-band top, (+1/0) lies 1.42 eV above the valence-band top and (0/−1) lies 1.81 eV above the valence-band top.", "With the Fermi level at the valence-band top, Al on Be's site and a distant vacancy of Al together cost 3.5 eV less, so there this vacancy may turn into such a pair. By this method a hole also traps itself in the perfect crystal, by 0.34 eV, so no more than the rest of its depth binds it to the defect. Whether a charge more positive than 0 is stable isn't known, since that turns on an energy that this method can't give.", "These numbers aren't settled, and are only for information. The charges that came out stable are +4, −1 and −2. With the Fermi level at the valence-band top, the formation energy came out at 5.49 eV at a charge of +2 and 6.49 eV or less at 0. A bound isn't a run's energy, but that of the next charge with a weakly bound carrier added. Counted from the valence-band top, the runs put the level (+4/−1) at 0.62 eV.", "N₂ is taken as no richer than at 1000 K and 1 bar, and all else is at 0 K. With the Fermi level less than 0.04 eV below the conduction-band bottom its energy is below zero, so it would form until it had pushed the Fermi level back. No growth is in equilibrium with so unstable a crystal. Its own atoms' chemical potentials are on average 0.05 eV higher than those that are used, and one element's may be many times that, which would shift the formation energies, but not the levels.", "The size correction reaches 3.2 eV, so the energy at a charge of +4 is less sure. At a charge of +4 it has in effect become N on Be's site beside a vacancy of N. No barrier to that change was calculated, so a plain vacancy may persist, with other levels. Only the nearest neighbours are listed, so longer bonds may be left out. HSE06 often makes so wide a gap too narrow, by a few tenths of an eV or, in the widest, by over 2 eV, so levels may lie further from one edge or both than is given, and one just inside the true gap may be missed. The edges' error also passes into the formation energies of charged states, and of those with a shallow or localised carrier."]}, "run_times": {"this_property": ["Our DFT code, r²SCAN single point (8 atoms, 128 k-points): 5 s on 4 vCPUs (Intel Xeon 6975P-C).", "Our DFT code, HSE06 single point with band energies (8 atoms, 75 k-points, bands at 1 k-point): 6 s on 16 vCPUs (Intel Xeon Platinum 8488C).", "Our DFT code, r²SCAN single point with band energies (8 atoms, 245 k-points, bands at 4 k-points): 7 s on 4 vCPUs (Intel Xeon Platinum 8259CL).", "Our DFT code, r²SCAN DFPT Γ-point phonons, permittivity and Born charges with their ground state (8 atoms, 128 k-points, further k-points of its own for the field's response): 20 s on 4 vCPUs (Intel Xeon Platinum 8124M).", "pydefect, finite-size charge corrections, 40 runs: 2 to 4 s each on 4 vCPUs, summing to 94 s.", "Its runs, timed or not, include those on the perfect crystal, and any on an element, but not those behind its hull of competing phases."]}}